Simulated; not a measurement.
{"material": "amorphous Ti₃₀Al₂₉Hf₂₅Sr₁₆ oxide", "family": "amorphous high-κ oxides", "design": {"base": "Al", "second": "Hf", "second_percent": 25, "third": "Ti", "third_percent": 30, "fourth": "Sr", "fourth_percent": 16, "nitrogen": 0}, "nominal_atomic_percent": {"Al": 10.76, "Hf": 9.28, "O": 62.89, "Sr": 5.94, "Ti": 11.13}, "method": "One cell of this glass, which learned potentials quenched from the melt and DFT then relaxed. One cell's values scatter about the glass's. Springs kept the hot anions from pairing. So fast a quench leaves more disorder than a real glass has, and the composition may really crystallise or unmix. VASP then calculated the cells in r²SCAN+rVV10 at one k-point, without spin. A cell counts as relaxed if no force is over 0.15 eV/Å. A learned potential proposes how the ions follow a strain or a field, and directions in which it slides are pinned. That can leave one cell's modulus a fifth too high. The moduli are Voigt's averages, an upper bound. Neighbours are counted within 1.32 times the cation's usual distance to its three nearest anions, and their means are over the cations. The mean bond length averages each kind of bond's median. The formation energy is from the elements' crystals and molecules, whose runs had their own cutoff and k-meshes, with no correction. The electrons' responses are plain r²SCAN's. The spectrum is of independent electrons on a finer mesh, with the empty bands raised by HSE06's shift. Tauc's line is fitted where α is 30,000 to 200,000 per cm, and no gap is given where it ends well below the cells' lowest transitions. The index is at 633 nm, from ε∞ in a finite field, with that spectrum's dispersion.", "check_against_measurements": {"summary": "Against measurements on dense films and bulk glasses of oxides and oxynitrides, this method's mean error, and its root-mean-square error in a change, were: density 1% low and 5% (45 cases); Young's modulus 18% low and 21% (29 cases); index 1% high and 3% (34 cases); dielectric constant κ 3% low and 37% (76 cases); Tauc gap 13% low and 23% (31 cases, and 1 with no value). Over amorphous materials of all sorts, they were 1% high and 2% for 50 bond lengths, and 1% high and 13% for 53 coordination numbers. No formation energy or thermal conductivity was compared.", "properties": {"density": {"bar": "met", "least_change_taken_as_resolved": "12%"}, "Young's modulus": {"bar": "missed, with an error in a change of 21% (23% among films), against a bar of 11% and 64% for predicting no change", "least_change_taken_as_resolved": "26%"}, "refractive index": {"bar": "missed, with an error in a change of 4.1% among films, against a bar of 3.5% and 19% for predicting no change", "least_change_taken_as_resolved": "7%"}, "dielectric constant κ": {"bar": "missed, with an error in a change of 37% (45% among films), against a bar of 15% and 90% for predicting no change", "least_change_taken_as_resolved": "57%"}, "Tauc gap": {"bar": "missed, with an error in a change of 23%, against a bar of 9% and 39% for predicting no change", "least_change_taken_as_resolved": "26%"}, "mean bond length": {"bar": "missed, with an error in a change of 2.7% among films, against a bar of 2% and 22% for predicting no change", "least_change_taken_as_resolved": "4%"}, "mean coordination number": {"bar": "missed, with an error in a change of 13% (15% among films), against a bar of 10% and 69% for predicting no change", "least_change_taken_as_resolved": "17%"}}}, "atoms_in_the_cell": {"Al": 10, "Hf": 9, "O": 61, "Sr": 6, "Ti": 11}, "density_g_per_cm3": 5.301, "youngs_modulus_gpa": 83.791, "mean_coordination": 5.75, "mean_bond_length_angstrom": 2.099, "formation_energy_ev_per_atom": -3.403, "bulk_modulus_gpa": 77.443, "shear_modulus_gpa": 31.747, "failures": [], "structure_from_the_learned_potential": {"cubic_cell_side_angstrom": 10.709, "positions_angstrom": {"Al": [[0.714, 5.054, 8.774], [3.981, 0.639, 4.14], [9.408, 1.108, 7.475], [3.123, 5.824, 5.103], [8.024, 2.105, 0.246], [6.272, 1.5, 6.564], [6.254, 10.607, 1.128], [6.631, 0.191, 8.896], [5.927, 8.028, 10.139], [5.065, 4.728, 3.02]], "Hf": [[0.174, 1.699, 2.326], [2.082, 7.373, 10.541], [3.633, 1.999, 1.271], [0.74, 1.821, 10.091], [0.546, 7.278, 6.367], [8.96, 6.943, 8.895], [5.486, 4.965, 6.927], [3.659, 10.241, 9.65], [4.2, 5.217, 10.599]], "O": [[6.716, 3.266, 6.967], [9.375, 2.865, 7.483], [4.121, 3.277, 10.581], [2.62, 10.557, 5.075], [3.022, 10.591, 7.751], [4.883, 9.775, 3.903], [7.417, 0.496, 10.503], [7.636, 5.667, 7.666], [4.529, 6.015, 4.08], [5.572, 5.439, 1.443], [1.054, 3.328, 8.948], [1.876, 8.315, 3.188], [4.284, 7.347, 10.155], [0.622, 9.261, 6.971], [9.308, 8.912, 9.549], [7.344, 0.972, 4.941], [2.789, 6.093, 1.322], [7.333, 6.977, 10.054], [1.901, 9.157, 9.473], [0.569, 0.121, 0.867], [8.75, 9.337, 4.367], [1.746, 2.04, 6.552], [7.764, 0.576, 7.601], [7.298, 0.097, 2.54], [10.202, 0.765, 5.939], [9.654, 5.11, 9.369], [2.631, 0.618, 2.615], [6.221, 8.901, 0.9], [0.404, 7.271, 8.83], [9.217, 2.074, 3.498], [5.047, 1.531, 2.845], [5.647, 9.4, 9.012], [9.24, 7.099, 2.287], [10.588, 0.523, 8.675], [7.248, 2.732, 1.654], [6.673, 9.058, 5.918], [2.236, 5.598, 9.571], [5.54, 6.945, 6.844], [6.886, 8.113, 3.294], [1.102, 3.006, 3.519], [1.786, 5.538, 3.938], [3.054, 9.207, 0.863], [2.642, 1.169, 10.094], [4.991, 4.879, 8.754], [5.41, 1.193, 8.204], [3.69, 4.581, 6.227], [0.312, 5.272, 1.881], [1.594, 2.772, 1.1], [0.613, 8.012, 1.103], [4.817, 0.532, 0.394], [0.471, 5.412, 7.033], [10.648, 10.635, 3.265], [10.446, 7.141, 4.511], [7.617, 3.329, 9.784], [9.744, 2.174, 0.582], [4.84, 1.34, 5.547], [9.047, 7.723, 7.048], [2.482, 7.217, 5.988], [6.296, 3.776, 3.87], [7.73, 6.363, 5.016], [3.652, 3.745, 2.52]], "Sr": [[4.5, 7.775, 2.398], [4.225, 8.982, 6.321], [8.042, 5.152, 1.049], [9.093, 9.361, 1.176], [3.477, 2.7, 8.088], [0.163, 3.518, 5.605]], "Ti": [[8.591, 7.543, 3.895], [1.812, 4.348, 2.474], [1.682, 0.314, 6.485], [6.78, 2.142, 3.325], [0.225, 9.269, 8.764], [1.732, 9.742, 2.025], [9.268, 0.438, 4.424], [7.274, 7.382, 6.419], [0.593, 6.918, 2.751], [6.697, 9.711, 4.134], [8.122, 3.93, 8.191]]}}, "structure_relaxed_by_dft": {"cubic_cell_side_angstrom": 10.695, "positions_angstrom": {"Al": [[0.708, 5.028, 8.766], [3.957, 0.652, 4.123], [9.392, 1.117, 7.464], [3.107, 5.819, 5.103], [8.03, 2.097, 0.269], [6.251, 1.481, 6.557], [6.25, 10.591, 1.127], [6.631, 0.179, 8.891], [5.922, 7.999, 10.131], [5.067, 4.728, 3.024]], "Hf": [[0.231, 1.674, 2.341], [2.09, 7.362, 10.517], [3.63, 1.996, 1.253], [0.739, 1.82, 10.083], [0.535, 7.277, 6.387], [8.954, 6.932, 8.883], [5.48, 4.981, 6.923], [3.672, 10.246, 9.607], [4.19, 5.197, 10.596]], "O": [[6.683, 3.25, 6.966], [9.357, 2.87, 7.463], [4.127, 3.259, 10.539], [2.601, 10.538, 5.039], [2.986, 10.597, 7.719], [4.864, 9.775, 3.872], [7.416, 0.495, 10.496], [7.629, 5.658, 7.66], [4.52, 6.011, 4.087], [5.574, 5.436, 1.451], [1.054, 3.309, 8.92], [1.893, 8.273, 3.173], [4.278, 7.325, 10.156], [0.605, 9.265, 6.97], [9.308, 8.89, 9.537], [7.333, 0.981, 4.943], [2.774, 6.091, 1.33], [7.335, 6.959, 10.048], [1.942, 9.125, 9.438], [0.578, 0.103, 0.853], [8.733, 9.316, 4.355], [1.723, 2.046, 6.51], [7.748, 0.583, 7.592], [7.282, 0.11, 2.545], [10.186, 0.758, 5.936], [9.664, 5.121, 9.393], [2.585, 0.656, 2.601], [6.225, 8.887, 0.898], [0.413, 7.281, 8.782], [9.253, 2.063, 3.5], [5.022, 1.538, 2.836], [5.651, 9.372, 9.003], [9.223, 7.091, 2.28], [10.555, 0.539, 8.675], [7.239, 2.725, 1.669], [6.644, 9.064, 5.908], [2.227, 5.577, 9.565], [5.528, 6.961, 6.863], [6.867, 8.097, 3.296], [1.136, 3.004, 3.525], [1.781, 5.527, 3.936], [3.056, 9.206, 0.86], [2.638, 1.168, 10.081], [4.995, 4.887, 8.752], [5.381, 1.151, 8.201], [3.68, 4.584, 6.232], [0.305, 5.264, 1.881], [1.596, 2.78, 1.091], [0.615, 8.008, 1.097], [4.817, 0.528, 0.392], [0.455, 5.401, 7.028], [10.645, 10.591, 3.271], [10.429, 7.122, 4.517], [7.624, 3.306, 9.778], [9.747, 2.165, 0.611], [4.82, 1.336, 5.537], [9.029, 7.714, 7.024], [2.466, 7.214, 5.986], [6.285, 3.771, 3.882], [7.692, 6.349, 5.012], [3.66, 3.754, 2.491]], "Sr": [[4.5, 7.764, 2.389], [4.195, 8.977, 6.289], [8.062, 5.139, 1.046], [9.08, 9.346, 1.172], [3.462, 2.695, 8.051], [0.142, 3.527, 5.575]], "Ti": [[8.587, 7.522, 3.894], [1.82, 4.34, 2.459], [1.659, 0.318, 6.444], [6.752, 2.131, 3.338], [0.245, 9.278, 8.767], [1.737, 9.712, 2.017], [9.257, 0.435, 4.415], [7.253, 7.395, 6.406], [0.601, 6.897, 2.755], [6.678, 9.689, 4.122], [8.081, 3.909, 8.17]]}}, "run_times": ["melt and quench on the learned potential PET-MAD-S 1.6 (with VASP's single points, to correct its pressure), 6 runs (97 to 102 atoms): 5,466 to 10,086 s each on 4 vCPUs (AMD EPYC).", "r²SCAN+rVV10 relaxation in VASP, 6 runs (97 to 102 atoms): 583 to 1,266 s each on 16 vCPUs (AMD EPYC, Intel Xeon).", "r²SCAN response to a field in VASP, 4 runs (97 to 102 atoms): 1,884 to 3,093 s each on 16 vCPUs (AMD EPYC).", "r²SCAN+rVV10 force constants in VASP, 4 runs (97 to 102 atoms): 582 to 1,030 s each on 16 vCPUs (AMD EPYC, Intel Xeon).", "r²SCAN+rVV10 elastic constants in VASP, 5 runs (97 to 102 atoms): 873 to 1,370 s each on 16 vCPUs (AMD EPYC, Intel Xeon).", "HSE06 levels in VASP, 4 runs (97 to 102 atoms): 188 to 259 s each on 16 vCPUs (AMD EPYC, Intel Xeon).", "r²SCAN optical spectrum in VASP, 4 runs (97 to 102 atoms): 621 to 990 s each on 16 vCPUs (AMD EPYC, Intel Xeon).", "r²SCAN+rVV10 elastic constants in VASP, with no result: 1,603 s on 16 vCPUs (AMD EPYC)."]}